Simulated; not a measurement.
{"material": "amorphous SiO₂/largely crystalline HfO₂ with an oxide layer of Tc", "family": "dipole layers between amorphous silica and largely crystalline hafnia", "design": {"dopant": "Tc", "codopant": null, "share": 50}, "added_cations_1e14_per_cm2": {"Tc": 7.26}, "method": "Learned potentials made this structure. NEP89 quenched the two films, and PET-MAD relaxed them, and then, with every mass set to 25 u, melted the middle of the stack at 5000 K, held it at 3200 K for 4.5 ps, cooled it to 1400 K in 9 ps and then to 100 K, and relaxed it. r²SCAN at 500 eV (PAW, Γ point, dipole correction) then relaxed it for up to 12 steps, towards 0.12 eV/Å. Atoms tagged 0 stayed where the potentials put them, and those tagged 2 moved as one body. The undoped stacks' and crystalline oxides' values were calculated beforehand in the DFT code, with the same PAW files. A threshold shift is the vacuum step of a blank, which is the same stack with a layer of HfO₂, less this stack's. In trials with Tc alone, no chain of bonds joined the silica to the hafnia in 8 of 11 cells. The shift of such a cell is that of two separate faces with the oxide between them, and not of a bonded gate stack.", "check_against_measurements": "This method missed its check: for six elements, differences between mean shifts were 0.32 V off, where 0.25 was allowed and predicting no change gives 0.44. That supports a large change's direction, and not its size. The other quantities are unchecked. No measured shift was compared for Tc.", "limits": "There is no silicon channel, gate metal or fixed charge, and the layer was put at the interface by hand. The potentials have no explicit long-range electrostatics. PET-MAD's energies favour large dipoles more than r²SCAN's do, so it probably exaggerates differences between layers. The slab's free faces can set its gap. The melt's height is fixed by an assumed volume for each oxide, which the added thickness mostly repeats.", "note": "This is one small glass. Its step scatters from glass to glass by 0.6 to 1.2 V, depending on the layer, so only the mean of many is a prediction. A state's shares are as the DFT code divides it among the atoms, and another division would give other shares.", "zero_of_the_shifts": "The blank only adds HfO₂ to HfO₂, which should shift nothing, yet its vacuum step lies 0.26 ± 0.05 V from that of the stack with no layer, for an unknown cause. So the zero of these shifts is unsure by about that much, and those from the blank were mostly more negative than the measured ones.", "left_out_of_the_mean_because": "the gap was under 0.2 eV", "r2SCAN": {"vacuum_step_hafnia_less_silica_eV": 0.047, "slab_gap_eV": 0.196, "highest_filled_state_shares": {"O": 0.94, "Si": 0.0, "Hf": 0.06, "Tc": 0.0}, "lowest_empty_state_shares": {"O": 0.49, "Si": 0.01, "Hf": 0.01, "Tc": 0.49}, "threshold_shift_V": -1.343, "largest_force_left_eV_per_angstrom": 0.097, "dopants": {"Tc": {"effective_coordination_number": 3.92, "oxygen_bond_angstrom": 1.721, "share_of_its_oxygens_on_Si": 0.03, "share_of_its_oxygens_on_Hf": 0.47}}, "Si_O_Si_bridges": 47, "oxygens_on_one_Si": 2, "O_O_bonds": 0}, "structure_from_the_learned_potentials": {"cell_angstrom": [10.5, 10.5, 32.0], "elements": "O O Si O O O O Si O O O Si O O O Si O Si Si O O O O O O O Si O Si Si O O O Si O O Si O Si O Si O O O O Si O O Si O Si O O O O Si O O Si O O Si Si O O Si Si O Si Si O O O O Hf O O O O O O O O O Hf Hf O Hf Hf O O Hf O Hf O O O Hf O Hf Hf O O O O O O Hf Hf O O O Hf Hf O O Hf O Hf O O Hf O O O Hf O O O O Hf Hf O Hf O O O Hf O O O O Hf Hf O O Tc O O O O O Tc Tc O O O O O O O Tc O O O O Tc O O O O O Tc O O O O O Tc Tc", "tags": "100010011000011001001011001001101010111110011001111100111000010011110011221211122212221211122112112121212221221112121211222212211112221121112121111111111111111111111111111111111111", "positions_angstrom": [[6.43, 8.962, 9.764], [10.329, 9.98, 5.301], [3.38, 1.358, 6.004], [6.757, 5.049, 8.198], [0.614, 9.421, 9.889], [6.169, 8.656, 5.501], [4.841, 9.188, 7.683], [3.61, 9.154, 11.622], [7.168, 7.284, 12.214], [3.032, 5.545, 5.076], [8.821, 7.913, 5.377], [7.364, 7.682, 6.044], [7.902, 3.769, 6.229], [8.519, 7.315, 10.046], [3.409, 1.846, 10.255], [0.332, 0.782, 6.12], [10.494, 8.426, 7.409], [4.324, 2.021, 8.942], [10.331, 9.633, 8.499], [9.469, 2.91, 8.225], [9.172, 4.142, 10.452], [4.723, 3.605, 8.825], [5.625, 5.689, 10.607], [5.478, 0.859, 9.127], [10.488, 4.592, 6.521], [1.016, 7.548, 5.11], [10.278, 3.474, 9.496], [3.54, 8.05, 5.738], [9.413, 3.357, 6.665], [5.667, 6.638, 12.013], [10.178, 3.147, 12.63], [0.295, 0.471, 7.723], [0.548, 2.329, 10.333], [10.304, 8.426, 5.779], [5.337, 5.668, 13.299], [1.853, 0.997, 5.684], [0.533, 9.409, 11.523], [6.051, 2.86, 14.809], [3.644, 1.69, 11.845], [7.581, 3.896, 12.602], [0.67, 2.008, 11.929], [9.912, 2.078, 5.797], [6.963, 6.157, 5.741], [6.647, 3.25, 10.344], [0.848, 4.601, 8.995], [3.625, 4.202, 5.842], [1.872, 6.428, 7.241], [2.034, 8.884, 11.938], [7.802, 8.425, 9.093], [3.857, 9.381, 10.035], [5.939, 4.482, 9.504], [0.267, 0.43, 12.095], [3.558, 1.579, 7.611], [3.666, 2.724, 5.153], [4.911, 2.693, 12.248], [5.155, 9.751, 9.148], [3.989, 0.14, 12.275], [4.324, 0.111, 5.537], [2.386, 6.914, 5.758], [5.187, 4.408, 6.21], [7.48, 7.823, 7.644], [8.724, 7.237, 11.673], [4.714, 9.126, 6.082], [2.556, 3.998, 7.066], [9.793, 8.439, 12.014], [9.106, 4.264, 12.06], [6.514, 2.85, 11.895], [2.216, 2.181, 12.455], [6.7, 4.818, 6.587], [1.29, 4.928, 7.477], [9.356, 5.853, 12.286], [8.759, 9.717, 8.898], [6.47, 5.71, 26.86], [1.22, 8.464, 25.099], [6.594, 3.439, 21.528], [1.212, 5.737, 24.908], [10.048, 7.138, 22.868], [0.456, 10.464, 20.834], [0.961, 4.317, 16.589], [4.724, 8.466, 25.087], [4.723, 0.491, 24.902], [6.471, 0.46, 26.855], [1.196, 7.589, 17.004], [2.968, 5.712, 26.854], [9.973, 9.584, 25.397], [8.218, 1.747, 26.492], [8.494, 6.714, 18.032], [8.219, 6.996, 26.489], [1.058, 0.908, 22.754], [2.854, 1.852, 22.833], [4.571, 7.916, 21.301], [4.72, 1.749, 26.486], [4.719, 3.215, 25.097], [2.797, 3.378, 21.635], [6.38, 7.061, 22.819], [9.97, 8.149, 26.924], [6.85, 5.266, 16.093], [9.85, 8.727, 21.515], [6.468, 8.152, 26.911], [4.717, 5.908, 22.832], [4.72, 7.001, 26.481], [4.902, 3.657, 17.185], [6.468, 2.901, 26.921], [0.965, 0.051, 17.977], [1.216, 3.212, 25.096], [9.967, 5.707, 26.86], [8.226, 8.461, 25.099], [8.047, 8.825, 18.255], [9.965, 4.331, 25.389], [9.967, 2.899, 26.917], [8.24, 4.752, 21.258], [9.943, 4.63, 23.259], [8.224, 6.051, 22.784], [2.967, 4.332, 25.389], [9.864, 1.954, 23.115], [2.973, 8.151, 26.91], [6.65, 8.694, 21.52], [9.973, 0.459, 26.868], [5.09, 4.788, 15.044], [2.915, 4.597, 23.292], [2.968, 2.9, 26.916], [2.973, 9.584, 25.385], [8.226, 0.485, 24.911], [4.721, 5.736, 24.904], [0.995, 2.128, 14.952], [1.218, 1.748, 26.488], [2.974, 0.46, 26.853], [2.681, 2.22, 17.105], [6.324, 1.97, 22.738], [4.683, 4.451, 21.397], [9.89, 3.4, 21.624], [6.47, 4.332, 25.391], [8.216, 3.208, 25.097], [1.217, 6.998, 26.488], [8.671, 0.295, 18.271], [6.192, 5.506, 18.852], [8.217, 5.735, 24.907], [1.238, 6.038, 22.835], [6.003, 2.748, 19.553], [2.683, 9.672, 22.96], [1.216, 0.489, 24.907], [6.58, 8.955, 19.522], [6.477, 9.584, 25.386], [7.978, 0.882, 22.826], [3.101, 9.826, 20.338], [3.932, 8.007, 18.319], [10.278, 0.359, 19.1], [1.058, 2.351, 21.281], [8.278, 2.26, 21.208], [6.61, 9.784, 23.226], [10.139, 9.821, 23.228], [3.357, 2.752, 19.62], [4.661, 2.507, 18.474], [4.6, 8.001, 16.787], [4.832, 0.931, 17.935], [1.433, 7.838, 21.175], [3.908, 9.223, 15.878], [8.252, 10.035, 21.357], [6.321, 8.272, 16.911], [10.263, 2.046, 19.291], [8.232, 7.488, 21.264], [7.464, 5.336, 17.763], [4.564, 7.874, 12.034], [3.272, 3.932, 14.906], [6.638, 0.133, 15.106], [9.706, 8.861, 19.41], [1.945, 3.155, 15.879], [6.53, 4.627, 23.25], [4.343, 6.408, 15.996], [10.039, 6.468, 15.108], [7.106, 1.422, 12.546], [8.681, 1.916, 14.971], [7.157, 1.555, 14.409], [0.821, 8.866, 14.599], [8.294, 3.925, 18.113], [9.137, 8.811, 16.429], [1.208, 4.799, 21.292], [3.004, 7.06, 22.937], [0.063, 7.93, 15.788], [2.971, 8.669, 21.547]]}, "structure_after_r2SCAN": {"cell_angstrom": [10.5, 10.5, 32.0], "elements": "O O Si O O O O Si O O O Si O O O Si O Si Si O O O O O O O Si O Si Si O O O Si O O Si O Si O Si O O O O Si O O Si O Si O O O O Si O O Si O O Si Si O O Si Si O Si Si O O O O Hf O O O O O O O O O Hf Hf O Hf Hf O O Hf O Hf O O O Hf O Hf Hf O O O O O O Hf Hf O O O Hf Hf O O Hf O Hf O O Hf O O O Hf O O O O Hf Hf O Hf O O O Hf O O O O Hf Hf O O Tc O O O O O Tc Tc O O O O O O O Tc O O O O Tc O O O O O Tc O O O O O Tc Tc", "tags": "100010011000011001001011001001101010111110011001111100111000010011110011221211122212221211122112112121212221221112121211222212211112221121112121111111111111111111111111111111111111", "positions_angstrom": [[6.435, 8.967, 9.758], [10.329, 9.98, 5.301], [3.38, 1.358, 6.004], [6.757, 5.049, 8.198], [0.62, 9.415, 9.88], [6.169, 8.656, 5.501], [4.841, 9.188, 7.683], [3.617, 9.175, 11.604], [7.183, 7.322, 12.175], [3.032, 5.545, 5.076], [8.821, 7.913, 5.377], [7.364, 7.682, 6.044], [7.902, 3.769, 6.229], [8.536, 7.318, 10.022], [3.413, 1.852, 10.254], [0.332, 0.782, 6.12], [10.494, 8.426, 7.409], [4.326, 2.021, 8.941], [10.331, 9.633, 8.499], [9.469, 2.91, 8.225], [9.159, 4.141, 10.434], [4.723, 3.605, 8.825], [5.632, 5.716, 10.573], [5.487, 0.867, 9.12], [10.488, 4.592, 6.521], [1.016, 7.548, 5.11], [10.279, 3.489, 9.486], [3.54, 8.05, 5.738], [9.413, 3.357, 6.665], [5.686, 6.677, 11.969], [10.178, 3.156, 12.603], [0.295, 0.471, 7.723], [0.576, 2.363, 10.314], [10.304, 8.426, 5.779], [5.386, 5.702, 13.242], [1.853, 0.997, 5.684], [0.54, 9.424, 11.518], [6.161, 2.924, 14.819], [3.642, 1.7, 11.845], [7.589, 3.899, 12.592], [0.675, 2.023, 11.905], [9.912, 2.078, 5.797], [6.963, 6.157, 5.741], [6.643, 3.261, 10.335], [0.842, 4.622, 8.993], [3.625, 4.202, 5.842], [1.872, 6.428, 7.241], [2.045, 8.898, 11.912], [7.807, 8.431, 9.087], [3.86, 9.408, 10.02], [5.934, 4.493, 9.496], [0.249, 0.456, 12.029], [3.558, 1.579, 7.611], [3.666, 2.724, 5.153], [4.911, 2.7, 12.25], [5.164, 9.759, 9.141], [4.001, 0.154, 12.264], [4.324, 0.111, 5.537], [2.386, 6.914, 5.758], [5.187, 4.408, 6.21], [7.48, 7.823, 7.644], [8.739, 7.248, 11.651], [4.714, 9.126, 6.082], [2.556, 3.998, 7.066], [9.798, 8.451, 11.991], [9.107, 4.271, 12.039], [6.504, 2.876, 11.883], [2.213, 2.184, 12.451], [6.7, 4.818, 6.587], [1.29, 4.928, 7.477], [9.355, 5.856, 12.252], [8.757, 9.727, 8.888], [6.67, 6.09, 26.69], [1.42, 8.844, 24.929], [6.807, 3.798, 21.385], [1.412, 6.117, 24.738], [10.261, 7.518, 22.649], [0.616, 10.842, 20.605], [1.124, 4.658, 16.542], [4.924, 8.846, 24.917], [4.922, 0.871, 24.732], [6.67, 0.84, 26.685], [1.188, 8.068, 16.69], [3.168, 6.092, 26.684], [10.173, 9.964, 25.227], [8.418, 2.127, 26.322], [8.644, 7.092, 17.795], [8.419, 7.376, 26.319], [1.259, 1.278, 22.591], [3.053, 2.216, 22.7], [4.749, 8.283, 21.106], [4.92, 2.129, 26.316], [4.919, 3.595, 24.927], [2.996, 3.729, 21.5], [6.554, 7.43, 22.645], [10.17, 8.529, 26.754], [6.981, 5.522, 15.948], [10.027, 9.108, 21.314], [6.668, 8.532, 26.741], [4.909, 6.262, 22.666], [4.92, 7.381, 26.311], [5.005, 3.966, 17.069], [6.668, 3.281, 26.751], [1.025, 0.43, 17.755], [1.416, 3.592, 24.926], [10.167, 6.087, 26.69], [8.426, 8.841, 24.929], [8.168, 9.233, 18.117], [10.165, 4.711, 25.219], [10.166, 3.279, 26.747], [8.442, 5.126, 21.093], [10.151, 5.019, 23.085], [8.422, 6.43, 22.612], [3.166, 4.712, 25.219], [10.081, 2.339, 22.947], [3.173, 8.531, 26.74], [6.816, 9.067, 21.362], [10.173, 0.839, 26.698], [5.169, 4.961, 15.05], [3.125, 4.976, 23.121], [3.167, 3.28, 26.746], [3.173, 9.964, 25.215], [8.425, 0.865, 24.741], [4.921, 6.116, 24.734], [1.0, 2.4, 14.993], [1.418, 2.128, 26.318], [3.174, 0.84, 26.683], [2.776, 2.5, 17.077], [6.548, 2.337, 22.59], [4.887, 4.775, 21.222], [10.105, 3.766, 21.457], [6.67, 4.712, 25.221], [8.416, 3.588, 24.927], [1.417, 7.378, 26.318], [8.752, 0.698, 18.112], [6.377, 5.833, 18.692], [8.417, 6.115, 24.737], [1.425, 6.399, 22.676], [6.241, 3.06, 19.363], [2.842, 10.023, 22.808], [1.415, 0.869, 24.737], [6.703, 9.336, 19.361], [6.676, 9.964, 25.216], [8.202, 1.24, 22.656], [3.335, 10.266, 20.236], [3.937, 8.217, 18.197], [10.386, 0.762, 18.92], [1.271, 2.698, 21.102], [8.488, 2.624, 21.037], [6.818, 10.158, 23.048], [10.315, 10.202, 23.029], [3.578, 2.998, 19.512], [4.86, 2.79, 18.365], [4.642, 8.217, 16.684], [5.023, 1.223, 17.801], [1.637, 8.253, 20.927], [3.981, 9.436, 15.75], [8.431, 10.41, 21.153], [6.351, 8.466, 16.834], [10.433, 2.447, 19.119], [8.404, 7.866, 21.096], [7.646, 5.689, 17.598], [4.576, 7.9, 12.004], [3.348, 4.1, 14.824], [6.581, 0.166, 15.038], [9.844, 9.228, 19.191], [2.019, 3.414, 15.856], [6.728, 5.005, 23.072], [4.406, 6.62, 15.88], [10.014, 6.989, 14.787], [7.104, 1.44, 12.526], [8.715, 1.791, 14.926], [7.165, 1.574, 14.375], [0.734, 9.429, 14.34], [8.529, 4.316, 17.955], [9.093, 9.253, 16.19], [1.424, 5.158, 21.133], [3.191, 7.435, 22.737], [0.029, 8.43, 15.513], [3.155, 9.047, 21.379]]}, "run_times": ["melt and quench of 2 cells with the learned potential PET-MAD, 64 runs (180 atoms): 2,883 to 8,793 s each on 4 vCPUs (AMD EPYC, Intel Xeon).", "r²SCAN relaxation, 114 runs (180 atoms): 167 to 1,161 s each on 16 vCPUs (AMD EPYC, Intel Xeon).", "HSE06 single point, 4 runs (180 atoms): 916 to 1,909 s each on 16 vCPUs (AMD EPYC, Intel Xeon).", "r²SCAN relaxation (180 atoms): 895 s on 16 vCPUs (AMD EPYC)."]}